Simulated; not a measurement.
{"formula": "Pt2Au", "space_group": "P-3m1", "property": "relaxed structure and formation energy", "method": {"name": "r²SCAN", "program": "our DFT code", "known_error": "On alloys and other crystals with few anions or none in our tests, it missed measured formation enthalpies by 0.05 eV per atom and volumes by 1.5% on average. Its competing phases and elements may have used any of our builds. Put on one zero, their energies agreed within 0.13 meV per atom in nine of ten, but about one magnetic run in fifty ended in another state."}, "notes": ["A learned potential took the relaxation's first steps, and DFT finished it. No distortion of lower symmetry was looked for, except any that an order of spins or orbitals brings, so the crystal may be unstable against one.", "The values with spin–orbit coupling rest on a further run, with no atom moved. All the others leave it out. In our tests on six compounds, our DFT code and VASP differed by 0.01 eV per atom on average in the coupling's effect on the formation energy.", "The hull is built from a list of measured and predicted phases of these elements, in the same method. Most of those were relaxed by a learned potential and then loosely by DFT, which in a few left the potential's cell as it was.", "In our tests the cohesive energies of 22 transition metals missed by 0.4 eV per atom on average, and a compound carries its elements' errors in proportion.", "The states at the Fermi level are averaged over about 0.1 eV.", "The formation energy is relative to fcc Pt and fcc Au.", "Our list of phases has no other structure of this formula, so none was compared."], "values": {"formation_energy_eV_per_atom": 0.038, "energy_above_hull_meV_per_atom": 38, "cohesive_energy_eV_per_atom": 4.89, "band_gap_eV": 0.0, "states_at_fermi_level_per_eV_per_atom": 1.17, "unenhanced_sommerfeld_coefficient_mJ_per_K2_per_mol_of_atoms": 2.77, "density_g_per_cm3": 20.36, "volume_Å3_per_atom": 15.96, "magnetic_order": "none", "formation_energy_with_spin_orbit_eV_per_atom": 0.027, "band_gap_with_spin_orbit_eV": 0.0, "states_at_fermi_level_with_spin_orbit_per_eV_per_atom": 1.04, "dimensions_of_bonding": 3, "is_polar": false, "nearest_neighbours_Å": {"Pt–Pt": 2.8, "Au–Au": 2.81}, "neighbours": {"Pt": "9 Pt (3 at 2.80 and 6 at 2.81 Å) and 3 Au at 2.87 Å [cuboctahedron]", "Au": "6 Au at 2.81 Å and 6 Pt at 2.87 Å [cuboctahedron]"}, "lowest_mixture_of_other_formulas": [{"formula": "Pt", "share_of_atoms": 0.667}, {"formula": "Au", "share_of_atoms": 0.333}], "energy_above_that_mixture_meV_per_atom": 38}, "structure": {"cell": {"a": 2.806, "c": 7.02}, "sites": [["Pt", "2d", "1/3", "2/3", 0.337], ["Au", "1a", 0, 0, 0]], "relaxed_in": "r²SCAN", "before_relaxation": {"source": "a calculated one from the Alexandria database", "space_group": "P-3m1", "cell": {"a": 2.832, "c": 7.094}, "sites": [["Pt", "2d", "1/3", "2/3", 0.3373], ["Au", "1a", 0, 0, 0]]}}, "notes_on_the_results": {"notes": ["The relaxed crystal is itself among the listed phases, one from Alexandria.", "No lower state came from starting with parallel or opposed spins."]}, "run_times": {"relaxation_and_ground_state": ["The learned potential PET-MAD, first guess at the structure, which DFT may not use (3 atoms): 15 s on 4 vCPUs (AMD EPYC).", "Our DFT code, r²SCAN single point, 12 runs: from 4 s (3 atoms, 960 k-points, light settings) to 28 s (6 atoms, 480 k-points, spin-polarised, light settings) on 4 vCPUs, summing to 2.5 min.", "Our DFT code, r²SCAN relaxation, 2 runs (3 atoms): 5 s (882 k-points, 5 steps) and 44 s (4,608 k-points, 6 steps) on 4 vCPUs (Intel Xeon).", "Our DFT code, r²SCAN single point with band energies (3 atoms, 1,125 k-points, bands at 449 k-points): 8 s on 4 vCPUs (Intel Xeon 6975P-C).", "Our DFT code, r²SCAN single point with density of states (3 atoms, 3,087 k-points): 8 s on 4 vCPUs (Intel Xeon 6975P-C).", "Our DFT code, r²SCAN+SOC single point with density of states (3 atoms, 3,087 k-points): 30 s on 4 vCPUs (AMD EPYC 9R45).", "Together these used 17 vCPU-minutes."]}}